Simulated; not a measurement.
{"formula": "Ba4La2RuSbO12", "space_group": "C2/m", "property": "lattice thermal conductivity", "of": {"temperature_K": 300}, "method": {"name": "the phonons' Boltzmann equation with three-phonon, four-phonon and isotope scattering but none by spins, and wave-like tunnelling between branches, on forces from r²SCAN", "program": "The DFT code, phono3py 4.13 and FourPhonon 1.3, with our own scripts for the force constants", "known_error": "In our test of r²SCAN near 300 K on 7 crystals with such strongly damped phonons, it was typically a factor of 1.4 from the measured value, and mostly too low. None of those was a metal or a magnet, or held hydrogen."}, "notes": ["The crystal is taken as perfectly ordered, and any mixing of its elements on one kind of site, as in a solid solution, would usually lower the conductivity, and greatly if their masses differ widely.", "The conductivity is a mean over directions, for the perfect lattice as it is at 0 K, whether or not that survives to this temperature.", "The force constants were fitted to the forces in 36 randomly displaced supercells, with Born charges found by perturbation theory with PBEsol+U, on the crystal as relaxed in that, with a U of 3.5 eV on Ru.", "The forces are those of the antiferromagnetic state that was calculated, at 0 K. Heat that the spins carry is left out, and so is their scattering of phonons. That scattering would lower the lattice's part, above all where the spins are disordered. In our test at 300 K, MnF₂, MnO and MnTe, and NiO and Fe₂O₃ with a U, came out at 0.7 to 1.4 times their measured conductivities, but Cr₂O₃ at 3.4 times.", "The strongest bonds set the cubic forces' share, which says little of a loosely held atom.", "The carriers' medians are weighted by the heat that each mode carries, and that of the free path needn't be the product of the other two. These medians follow whichever modes still carry the heat, so more scattering can raise them.", "Branches are counted from the lowest at each wavevector.", "The phonons' mesh has 350 wavevectors, and a listed mode's share of the heat is that of all its equivalent wavevectors together. The modes nearest Γ also stand for the longer waves that the mesh misses, so their shares, and those of the lowest frequencies, depend on the mesh. The four-phonon rates are sampled at random, so the lifetime and share of a mode that is scattered mostly that way can be far off.", "Tunnelling between branches is in the conductivity, and is left out of the shares of the heat and of the medians.", "An element's sites are numbered in the order in which the structure lists them.", "The heat capacity and the diffusivity too are the vibrations' alone.", "Wavevectors q are in the reciprocal axes of the conventional cell.", "The values leave out spin–orbit coupling.", "The remaining notes are on the crystal's structure and ground state.", "The magnetic orders were compared without spin–orbit coupling, which is strong on Ru, and can change which is lowest.", "r²SCAN can choose the wrong magnetic order, or give one to a crystal that really has none."], "caution": "Some of these results are doubtful; see the notes after them.", "structure": {"cell": {"a": 10.494, "b": 6.062, "c": 10.58, "beta": 108.97}, "sites": [["Ba", "4i", 0.1222, 0, 0.371], ["Ba", "4i", 0.3707, 0, 0.1155], ["La", "4i", 0.2511, 0, 0.7482], ["Ru", "2a", 0, 0, 0], ["Sb", "2d", 0, 0.5, 0.5], ["O", "4i", 0.0932, 0, 0.8659], ["O", "4i", 0.4212, 0, 0.6479], ["O", "8j", 0.1245, 0.2279, 0.1009], ["O", "8j", 0.131, 0.2678, 0.5952]], "relaxed_in": "r²SCAN", "starting_structure": "a calculated one from the Materials Project"}, "values": {"conductivity_W_per_m_K": 1.5, "conductivity_by_axis_W_per_m_K": {"a": 1.5, "b": 1.4, "c": 1.4}, "isotopically_pure_conductivity_W_per_m_K": 1.5, "conductivity_in_100_nm_grains_W_per_m_K": 1.4, "conductivity_by_axis_within_one_100_nm_grain_W_per_m_K": {"a": 1.4, "b": 1.4, "c": 1.3}, "frequency_below_which_heat_is_carried_in_100_nm_grains_cm-1": {"50%": 82, "90%": 273}, "percent_of_heat_by_the_lowest_three_branches_in_100_nm_grains": 41, "lattice_thermal_diffusivity_mm2_per_s": 0.67, "isochoric_heat_capacity_MJ_per_m3_K": 2.18, "heat_carriers": {"median_free_path_nm": 2.5, "median_speed_km_per_s": 2.2, "median_lifetime_ps": 1.7, "percent_of_heat_capacity_that_carries_half_the_heat": 3.3}, "frequency_below_which_heat_is_carried_cm-1": {"50%": 67, "90%": 244}, "percent_of_heat_by_frequency_cm-1": {"0 to 50": 40, "50 to 100": 19, "100 to 150": 20, "150 to 200": 8, "200 to 250": 3, "250 to 300": 1, "300 to 350": 2, "350 to 400": 3, "over 400": 4}, "percent_of_heat_by_branch": {"1": 12, "2": 21, "3": 13, "4": 3, "5": 1, "6": 2, "7 to 60": 48}, "modes_that_carry_the_most_heat": [{"branch": 3, "at": "q = (1/5, 0, 0)", "equivalent_wavevectors": 2, "frequency_cm-1": 36, "speed_km_per_s": 5.2, "lifetime_ps": 11, "percent_of_heat": 3.6}, {"branch": 2, "at": "q = (0, 0, 1/5)", "equivalent_wavevectors": 2, "frequency_cm-1": 21, "speed_km_per_s": 3.2, "lifetime_ps": 26, "percent_of_heat": 3.3}, {"branch": 2, "at": "q = (1/5, 0, 0)", "equivalent_wavevectors": 2, "frequency_cm-1": 22, "speed_km_per_s": 3.2, "lifetime_ps": 21, "percent_of_heat": 2.7}, {"branch": 3, "at": "q = (1/5, 0, −1/5)", "equivalent_wavevectors": 2, "frequency_cm-1": 44, "speed_km_per_s": 5.2, "lifetime_ps": 7.1, "percent_of_heat": 2.5}, {"branch": 3, "at": "q = (0, 1/7, 0)", "equivalent_wavevectors": 2, "frequency_cm-1": 43, "speed_km_per_s": 5.1, "lifetime_ps": 5.7, "percent_of_heat": 2.4}, {"branch": 3, "at": "q = (0, 0, 1/5)", "equivalent_wavevectors": 2, "frequency_cm-1": 36, "speed_km_per_s": 5.2, "lifetime_ps": 5.5, "percent_of_heat": 1.8}, {"branch": 2, "at": "q = (0, 1/7, 1/5)", "equivalent_wavevectors": 4, "frequency_cm-1": 27, "speed_km_per_s": 2.8, "lifetime_ps": 8.3, "percent_of_heat": 1.6}, {"branch": 2, "at": "q = (1/5, 0, −1/5)", "equivalent_wavevectors": 2, "frequency_cm-1": 19, "speed_km_per_s": 2.4, "lifetime_ps": 20, "percent_of_heat": 1.5}], "heat_capacity_weighted_anharmonic_linewidth_percent_of_frequency": 4.4, "cubic_forces_at_classical_thermal_displacements_percent_of_harmonic": 15, "four_phonon_percent_of_heat_carrying_phonons_scattering": 20, "tunnelling_percent_of_conductivity": 31}, "ground_state": {"method": "r²SCAN", "program": "dft", "energy_above_hull_meV_per_atom": 0, "magnetic_order": "antiferromagnetic"}, "notes_on_the_results": {"notes": ["The conductivity would be 22% higher without four-phonon scattering, and 1% lower in the relaxation-time approximation.", "Our own correction for the longest sound waves, which phono3py's mesh samples poorly, gives 7% of the conductivity.", "The grains' walls are taken to scatter every phonon. The conductivity in grains includes 0.46 W/(m K) of tunnelling, which was calculated again with the walls' scattering added to the modes' widths. The values by axis within one grain include tunnelling.", "Tunnelling isn't calculated again for the mean values without four-phonon scattering and with one isotope of each element, but is held at 0.46 W/(m K).", "By the fitted force constants, the lowest optical mode at Γ is 49 cm⁻¹, with 100% of its kinetic energy on O (46% on O4 and 44% on O3); and the lowest mode of the waves that double the cell, at the zone-boundary point q = (1, 0, 0), is 29 cm⁻¹, with 55% of its kinetic energy on Ba (38% on Ba2 and 17% on Ba1) and 45% on O (21% on O3 and 21% on O4). Under 40 cm⁻¹ the fit can be off by tens of cm⁻¹, and can hide a weak instability. A mode can be low because its atoms are heavy, so these shares needn't show which atom is held most loosely.", "At 300 K its phonons are strongly damped. Heat then also shifts their frequencies, which is left out, and can change the value by a third or more.", "A separate calculation of its harmonic spectrum, by frozen waves, found no imaginary mode at its own wavevectors.", "The remaining notes are on the crystal's structure and ground state.", "The crystal's relaxation began in space group P-1 with 20 atoms in the primitive cell, and ended within 0.03 Å of the higher symmetry of space group C2/m.", "A non-collinear magnetic order, of which none was calculated, is likely to be lower.", "Without a U, the gap in r²SCAN of a compound with moments on an open d shell can be several times too narrow."]}, "run_times": {"this_property": ["Drawing of randomly displaced supercells: 2 s on 4 vCPUs (AMD EPYC).", "r²SCAN single point, 40 runs (spin-polarised): from 46 s (120 atoms, 4 k-points) to 5.5 min (200 atoms, 9 k-points) on 16 vCPUs (AMD EPYC), summing to 68 min.", "PBEsol+U single point (40 atoms, 16 k-points, spin-polarised): 14 s on 16 vCPUs (AMD EPYC).", "PBEsol+U relaxation, 2 runs (40 atoms, spin-polarised): 31 s (16 k-points, 7 steps) and 68 s (72 k-points, 2 steps) on 16 vCPUs (AMD EPYC).", "PBEsol+U single point with band energies, 2 runs (40 atoms, 72 k-points, spin-polarised): 81 s (bands at 61 k-points) and 1.8 min (bands at 76 k-points) on 16 vCPUs (AMD EPYC).", "PBEsol+U DFPT permittivity and Born charges with their ground state (40 atoms, 32 k-points, further k-points of its own for the field's response, spin-polarised): 2.8 min on 16 vCPUs (AMD EPYC).", "phono3py and FourPhonon, phonon Boltzmann transport with three-phonon scattering and randomly sampled four-phonon processes, after a fit of force constants to given forces (20 atoms, 350 three-phonon q-points): 6.4 min on 16 vCPUs (AMD EPYC).", "Together these used 22 vCPU-hours."]}}